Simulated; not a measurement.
{"formula": "Fe(SO4)(OH)", "space_group": "C2/c", "property": "a calculation that gave no result", "of": {"calculation": "Bader's analysis"}, "method": {"name": "Bader's analysis, for the crystal as relaxed in r²SCAN+U (U = 2.5 eV on Fe)", "program": "dft"}, "notes": ["The remaining notes are on the crystal's structure and ground state.", "In our tests on oxides, the gap in r²SCAN with a U missed measured ones by 0.5 eV on average, and was about as often too wide as too narrow.", "r²SCAN+U can choose the wrong magnetic order, or give one to a crystal that really has none."], "structure": {"cell": {"a": 7.431, "b": 7.178, "c": 7.372, "beta": 119.78}, "sites": [["Fe", "4a", 0, 0, 0], ["H", "4e", 0, 0.2289, 0.25], ["S", "4e", 0, 0.6166, 0.25], ["O", "4e", 0, 0.0938, 0.25], ["O", "8f", 0.0026, 0.2657, 0.9159], ["O", "8f", 0.1818, 0.4929, 0.3398]], "relaxed_in": "r²SCAN+U (U = 2.5 eV on Fe)", "starting_structure": "a calculated one from the Open Quantum Materials Database"}, "ground_state": {"method": "r²SCAN+U", "program": "dft", "energy_above_hull_meV_per_atom": 0, "magnetic_order": "antiferromagnetic"}, "notes_on_the_results": {"notes": ["The DFT code has no result, since this run didn't finish."]}, "run_times": {"this_calculation": ["r²SCAN+U single point with Bader charges, stopped by an error, 3 runs (32 atoms, 120 k-points, spin-polarised): 4.2 to 5.4 min each on 16 vCPUs (AMD EPYC), summing to 14 min."]}}